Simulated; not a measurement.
{"formula": "V3Zn3N", "space_group": "Fd-3m", "property": "optical response and colour of a metal", "method": {"name": "r²SCAN", "program": "dft", "known_error": "In our tests on 21 metals, its reflectance near 633 nm missed the measured one by 4 percentage points in the median, but by 19 to 28 in copper, TiN and AuAl₂, and in an earlier test by 38 in VN."}, "notes": ["The spectrum is that of independent particles, without local fields or spin–orbit coupling. The free electrons' damping isn't calculated, but taken as 0.1 eV. The transitions between bands are smeared by 0.1 eV, and their lifetimes, which would smooth peaks and dips, are left out.", "A reflectance is a flat surface's at normal incidence, and the colour is that of its mirror reflection in daylight. They and ε are means over polarisations. The film is free-standing and has that mean ε, and the sunlight is AM1.5G. The sphere is far smaller than the wavelength, and a value for a range is a mean over photon energy. The dip is the lowest clear local minimum from 390 to 750 nm, and its place is only rough.", "The lowest plasmon is taken as the first energy at which ε₁ rises through zero with an ε₂ under 2, or under 5 if that zero is sharp. The strongest peak of energy loss can lie far higher. Over 8 eV ε₁ often grazes zero, so the plasmon can be many eV wide, and another zero could have counted. Its energy hasn't been tested against measurement."], "values": {"unscreened_plasma_energy_of_free_electrons_eV": 1.99, "lowest_plasmon_eV": 16.0, "interband_onset_eV": null, "reflectance_percent": {"450 nm": 50, "550 nm": 49, "633 nm": 50, "650 nm": 52}, "permittivity_at_633_nm": {"ε1": 1.6, "ε2": 18}, "dip_in_reflectance": {"wavelength_nm": 600, "reflectance_percent": 47}, "interband_ε2": {"0.5 eV": 57, "0.75 eV": 51, "1 eV": 48, "1.25 eV": 32, "1.5 eV": 29, "2 eV": 17, "3 eV": 20, "5 eV": 8.5}, "colour_CIELAB": {"L*": 76, "a*": 0, "b*": -1, "C*": 1}, "sunlight_absorbed_by_an_opaque_piece_percent": 43, "daylight_through_a_10_nm_film_percent": 24, "absorption_of_a_small_sphere_in_water_um2_per_um3": {"400 to 700 nm": 12, "700 to 1350 nm": 4.8}, "mean_interband_ε2_from_800_to_2500_nm": 43}, "structure": {"origin_choice": 2, "cell": {"a": 11.007}, "sites": [["V", "48f", 0.4484, 0.125, 0.125], ["Zn", "16c", 0, 0, 0], ["Zn", "32e", 0.2101, 0.2101, 0.2101], ["N", "16d", 0.5, 0.5, 0.5]], "relaxed_in": "r²SCAN", "starting_structure": "a calculated one from the Alexandria database"}, "ground_state": {"method": "r²SCAN", "program": "dft", "energy_above_hull_meV_per_atom": 48, "magnetic_order": "none"}, "notes_on_the_results": {"notes": ["The mean ε₁ first rises through zero at 0.47 eV, but with an ε₂ of 63 that is too damped to count as a plasmon. The lowest zero that is sharp, or has little loss, is the plasmon at 16.00 eV.", "The mean ε₂ of the transitions between bands is already over 1 at 0.3 eV, the lowest energy that is looked at, so no onset is given. A clear window, in which it stays under 1 just above the plasmon, is looked for only where the plasmon lies under 5 eV.", "The absorption of a small sphere of it in water has no strong, clear peak between 0.5 and 5 eV, but rises to 61 μm² per μm³ by 5 eV. The sphere's plasmon needs ε₁ near −3.5 and a small ε₂."]}, "run_times": {"this_property": ["r²SCAN single point with independent-particle optics (28 atoms, 6×6×6 k-mesh, 328 bands, k·p interpolation between the k-points): 6.4 min on 4 vCPUs (Intel Xeon)."]}}